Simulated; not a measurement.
{"material": "P2₁/c La₂Si₂O₇(001) on P4₂/mnm RuO₂(101)", "what": "A dielectric film's permittivity, and the inverse capacitance of its ideal interface, calculated in r²SCAN+rVV10", "check_against_measurements": "The interface capacitance from this method failed its check against measurements, so it is only an ideal, abrupt interface's and shouldn't be taken for a real device's. On six measured capacitors it did worse than guessing, being about 60 m²/F too low for two of amorphous Al₂O₃, for which sapphire stood in, and from 7 too low to 9 too high for the others. The permittivities were far better than guessing, but also missed the bars that were set beforehand: the static one through a few crystals with soft modes, and the electronic one narrowly.", "cell": {"method": "Both lattices are from r²SCAN+rVV10 in VASP, and the electrode is strained to fit the film. This is the pair's smallest fit, whose faces needn't be those that would grow. The learned potential PET-MAD, with D3's dispersion, relaxed 32 placings and chose the endings and how the two lie. r²SCAN+rVV10 in our DFT code then relaxed the stack to 0.01 eV/Å, within any symmetry that it nearly had, and with the electrode's last 3 Å held where that potential left it. The DFT runs have no spin. It wasn't searched for unstable modes, and nothing tests whether the two would react.", "film": {"bulk_lattice_lengths_A": [5.424, 8.746, 14.177], "atoms": 110, "thickness_between_outer_atoms_A": 33.2, "plane_at_the_interface_before_relaxing": "1 La and 2 O"}, "electrode": {"bulk_lattice_lengths_A": [4.469, 4.469, 3.11], "atoms": 48, "thickness_between_outer_atoms_A": 9.4, "plane_at_the_interface_before_relaxing": "4 O", "strain_in_the_plane": "−0.4% and −2.1%"}, "shortest_distance_across": "2.05 Å, from the electrode's Ru to the film's O"}, "definitions": "The permittivity is along the film's normal. For a film of thickness t, 1/C per area is t/(ε ε₀) plus this one interface's inverse capacitance, and a capacitor's other interface adds its own. t counts from where the film would begin if all its atoms had the density of its middle, and each Å by which that plane is moved into the film adds 11.29/ε m²/F. A negative value only means that the film acts thinner than t. The added oxide thickness is the same quantity in Å of SiO₂. The electrode's imperfect screening is included. A small part of that, the Fermi level's rise within its bands, was worked out from its levels outside the program. Here t counts from 1.14 Å above the electrode's highest atom. Our DFT code's own output counts t from the input's dielectric_boundary, midway between the two sides, and lacks that small part, so it prints another value.", "with_relaxed_ions": {"method": "r²SCAN+rVV10, on 5×3 k-points with 0.15 eV of Gaussian smearing. A charged sheet over the film draws in 3×10¹² electrons per cm², and the values come from a straight line through the potential's change in the film. The ions relax in its field, at 0 K, with the film free along its normal and in shear but clamped in its plane. Constant forces cancel those that the first relaxation left.", "program": "Our DFT code (PAW, 500 eV)", "known_error": "The permittivity was a median of 4% from measurements at room temperature, on 39 crystals, but four of the five measured above 30 came out 18 to 110% too high. The inverse capacitance failed its check, and in trials on about 40 stacks a thicker film, a tighter relaxation or an electrode's finer k-mesh moved it by up to 0.8 m²/F, but for one that then fell into another structure.", "errors_from_the_lines_bend_and_any_leak_alone": {"permittivity": 0.01, "inverse_capacitance_m2_per_F": 0.02}, "static_permittivity": 10.7, "inverse_interface_capacitance_m2_per_F": 3.5, "added_oxide_thickness_A": 1.2}, "with_frozen_ions": {"method": "r²SCAN+rVV10, on 5×3 k-points with 0.15 eV of Gaussian smearing. A charged sheet over the film draws in 3×10¹² electrons per cm², and the values come from a straight line through the potential's change in the film. The ions are frozen.", "program": "Our DFT code (PAW, 500 eV)", "known_error": "The permittivity was 5% too high on average, against 36 measured crystals. This inverse capacitance wasn't compared with measurements. A k-mesh twice as fine moved it by up to 0.3 m²/F on ten electrodes. VASP repeated it within 0.5 on five of the six stacks that had a value in both codes.", "errors_from_the_lines_bend_and_any_leak_alone": {"permittivity": 0.0005, "inverse_capacitance_m2_per_F": 0.01}, "electronic_permittivity": 3.27, "inverse_interface_capacitance_m2_per_F": 6.3, "added_oxide_thickness_A": 2.2}, "bulk_crystal": {"method": "The dielectric response of the film's bulk crystal in r²SCAN+rVV10, along the film's normal, at 0 K and in a fixed cell", "program": "our DFT code", "known_error": "Against measurements, the electronic value was 5% too high on average (41 crystals). The static one was a median of 5% off (43), but up to 60% too high where a mode is soft, and over three times too high in rutile.", "warnings": ["Some of these results are doubtful; see the notes after them."], "pressure_at_this_lattice_GPa": -0.1, "static_permittivity": 10.7, "electronic_permittivity": 3.27, "notes_on_the_results": {"warnings": ["The static dielectric tensor may be off by 0.1% because a polar mode is soft. Rerun with .accuracy('high') and without any SCF tolerance, then compare the two tensors."]}}, "structure": {"about": "As relaxed above. The first 110 atoms are the film's.", "cell_in_the_plane_A": [[5.424, 0.0], [0.0, 8.746]], "symbols": "O O La Si O O La O O O Si Si O O O La O O Si La O O O O La Si O O La O O O Si Si O O O La O O Si La O O O O La Si O O La O O O Si Si O O O La O O Si La O O O O La Si O O La O O O Si Si O O O La O O Si La O O O O La Si O O La O O O Si Si O O O La O O Si La O O O O Ru Ru O O O O Ru Ru O O O O Ru Ru O O O O Ru Ru O O O O Ru Ru O O O O Ru Ru O O O O Ru Ru O O O O Ru Ru O O", "positions_A": "0.72 4.16 48.59; 3.77 3.49 49.62; 2.02 2.49 48.66; 4.55 4.39 48.51; 4.13 5.93 48.39; 1.37 7.15 47.19; 4.43 7.66 47.11; 0.30 1.43 47.14; 4.02 3.62 47.09; 3.16 1.20 46.85; 4.44 2.17 46.46; 1.59 6.73 45.66; 2.98 7.42 45.12; 1.54 5.16 45.26; 0.34 7.51 44.90; 1.57 0.99 44.88; 4.72 2.15 44.88; 2.07 2.96 43.85; 1.69 4.52 43.76; 4.33 7.15 42.96; 2.92 5.16 42.91; 0.34 4.76 42.88; 2.87 0.44 42.69; 0.27 0.82 42.67; 4.27 2.80 42.56; 1.51 0.16 41.84; 1.18 7.34 41.78; 3.98 6.39 40.70; 1.60 5.38 40.68; 2.87 3.16 40.54; 1.63 0.76 40.33; 0.28 3.11 40.32; 1.63 2.31 39.86; 4.21 6.53 39.11; 0.14 5.75 38.66; 4.20 8.08 38.65; 2.96 5.68 38.45; 4.23 3.46 38.32; 1.88 2.43 38.27; 4.69 1.52 37.21; 4.34 8.70 37.15; 1.56 6.07 36.44; 0.15 8.05 36.32; 2.98 8.45 36.29; 0.09 4.07 36.13; 2.92 3.68 36.09; 1.51 1.70 35.98; 4.15 4.33 35.27; 3.80 5.90 35.23; 1.19 6.79 34.15; 4.26 7.84 34.10; 0.10 1.32 33.96; 4.29 3.72 33.77; 2.93 1.38 33.74; 4.29 2.17 33.29; 1.43 6.67 32.56; 2.78 7.46 32.11; 1.43 5.12 32.08; 0.19 7.52 31.89; 1.46 1.00 31.76; 4.53 2.05 31.71; 1.92 2.94 30.63; 1.57 4.51 30.58; 4.21 7.14 29.88; 2.80 5.16 29.76; 0.20 4.77 29.72; 2.74 0.39 29.57; 0.15 0.79 29.53; 4.16 2.77 29.41; 1.38 0.14 28.71; 1.03 7.31 28.65; 3.85 6.41 27.58; 1.49 5.37 27.53; 2.76 3.15 27.40; 1.52 0.75 27.21; 0.16 3.09 27.19; 1.51 2.31 26.74; 4.08 6.53 26.00; 0.01 5.73 25.53; 4.10 8.08 25.53; 2.84 5.69 25.32; 4.11 3.47 25.18; 1.75 2.44 25.15; 4.57 1.51 24.09; 4.22 8.69 24.03; 1.44 6.04 23.29; 0.03 8.04 23.19; 2.86 8.43 23.17; 5.38 4.08 22.97; 2.79 3.68 22.96; 1.39 1.70 22.88; 4.02 4.33 22.10; 3.64 5.90 22.05; 0.98 6.64 20.97; 4.15 7.87 21.00; 5.41 1.38 20.93; 4.11 3.71 20.59; 2.79 1.38 20.66; 4.16 2.14 20.16; 1.24 6.72 19.39; 2.70 7.32 19.01; 0.84 5.36 18.59; 0.11 7.80 18.84; 1.32 1.21 18.70; 4.44 1.83 18.62; 1.76 3.08 17.67; 1.21 4.49 17.21; 4.21 6.58 17.13; 2.30 5.38 16.40; 5.20 4.61 16.44; 3.44 0.92 6.00; 0.73 0.56 6.00; 4.66 8.49 6.76; 1.95 1.72 6.76; 0.34 2.71 7.54; 3.06 3.13 7.54; 1.77 0.98 8.53; 4.48 0.49 8.53; 2.90 8.37 9.30; 0.19 1.85 9.31; 4.02 2.69 10.11; 1.30 3.18 10.13; 0.04 0.98 11.09; 2.75 0.49 11.07; 1.17 8.38 11.87; 3.87 1.83 11.88; 2.27 2.68 12.65; 4.96 3.19 12.70; 3.72 0.93 13.60; 1.03 0.51 13.60; 4.84 8.37 14.37; 2.08 1.89 14.42; 0.56 2.52 15.19; 3.33 3.03 15.05; 3.44 5.29 6.00; 0.73 4.93 6.00; 4.66 4.12 6.76; 1.95 6.09 6.76; 0.34 7.09 7.54; 3.06 7.50 7.54; 1.77 5.35 8.53; 4.48 4.87 8.53; 2.89 4.00 9.31; 0.18 6.21 9.31; 4.01 7.04 10.14; 1.31 7.53 10.11; 0.02 5.35 11.11; 2.73 4.87 11.11; 1.13 4.04 11.92; 3.85 6.18 11.94; 2.26 7.05 12.73; 5.02 7.51 12.68; 3.70 5.38 13.77; 0.97 4.87 13.75; 4.85 3.91 14.54; 2.10 6.27 14.53; 0.54 7.23 15.38; 3.28 7.65 15.25"}, "run_times": ["structure search with the learned potential PET-MAD and D3 (158 atoms): 375 s on 16 vCPUs (Intel Xeon).", "r²SCAN+rVV10 relaxation of the stack in our DFT code (158 atoms): 641 s on 32 vCPUs (AMD EPYC).", "r²SCAN+rVV10 gating of the stack with frozen ions in our DFT code (158 atoms): 936 s on 16 vCPUs (AMD EPYC).", "r²SCAN+rVV10 gating of the stack with relaxed ions in our DFT code (158 atoms): 2,288 s on 32 vCPUs (AMD EPYC).", "r²SCAN+rVV10 dielectric response of the bulk crystal in our DFT code (44 atoms): 197 s on 32 vCPUs (AMD EPYC)."]}